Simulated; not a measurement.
{"formula": "CoGaSn", "space_group": "C2/m", "property": "magnetic ground state among collinear orders", "method": {"name": "r²SCAN", "program": "dft", "known_error": "On metals of V to Ni other than oxides and halides in our tests, it told rightly whether a magnet has a net moment or is an antiferromagnet in 82 of 96, made strong magnets' net moments 14% too large on average, and gave moments to 13 of 22 that have no magnetic order. Its competing phases and elements may have used any of our builds. Put on one zero, their energies agreed within 0.13 meV per atom in nine of ten, but about one magnetic run in fifty ended in another state."}, "notes": ["The moments are spins alone, and a site's is that within a sphere whose radius is about 0.4 of its atom's shortest bond.", "The values with spin–orbit coupling rest on a further run, with no atom moved and the spins started along c. All the others leave it out.", "r²SCAN puts the magnetic metals Cr, Fe and Co too low in energy beside many of their compounds, so one that has been made can seem unstable, most of all where that element is among its competing phases. r²SCAN puts grey tin, the reference for Sn, about 0.1 eV per atom too far below white tin, the metal (against the real difference in Mehl et al., arXiv:2010.07168). So a metal's formation energy can be about 0.1 eV too high for each Sn atom, as our fit to measured intermetallics also finds, with a wide scatter. That changes its energy above the hull only where elemental Sn is a competing phase.", "Plain r²SCAN's moments in the antiferromagnetic metals that we tested were about right where the measured ones are large, but 1 to 2 μB too high where those are about 2 μB or less. Plain r²SCAN also gives moments, small or large, to many metals that have no magnetic order."], "caution": "Some of these results are doubtful; see the notes after them.", "values": {"magnetic_order": "antiferromagnetic", "kind_of_order_is_decided_in_this_method": true, "net_moment_μB_per_formula_unit": 0.0, "site_moments_μB": {"Co": [0.91, -0.91]}, "with_spin_orbit": {"sizes_of_spin_moments_μB": {"Co": 0.91}}, "without_it_on_the_same_k_points": {"sizes_of_spin_moments_μB": {"Co": 0.92}}, "list_of_orders": [{"order": "the ground state's order (spins opposed in none of the Co–Co pairs at 2.82 Å, all at 4.30 Å and none at 4.33 Å)", "energy_meV_per_magnetic_atom": -7.4}, {"order": "spins opposed in all of the Co–Co pairs at 2.82 Å, none at 4.30 Å and all at 4.33 Å", "energy_meV_per_magnetic_atom": -1.9}, {"order": "parallel spins", "energy_meV_per_magnetic_atom": 0}, {"order": "spins opposed in all of the Co–Co pairs at 2.82 Å, all at 4.30 Å and all at 4.33 Å", "energy_meV_per_magnetic_atom": 4.4}]}, "structure": {"cell": {"a": 9.15, "b": 3.324, "c": 7.317, "beta": 118.85}, "sites": [["Co", "4i", 0.1512, 0, 0.1923], ["Ga", "4i", 0.1607, 0, 0.551], ["Sn", "4i", 0.4131, 0, 0.1387]], "relaxed_in": "r²SCAN", "starting_structure": "a calculated one from the Alexandria database"}, "ground_state": {"method": "r²SCAN", "program": "dft", "energy_above_hull_meV_per_atom": 159}, "notes_on_the_results": {"notes": ["By their coarse meshes of k-points, the list's energies can be several meV off.", "Spins are parallel out to 3.32 Å, and opposed in all of the Co–Co pairs at 4.30 Å and in none at 4.34 Å. The spins form (001) layers 2.5 to 3.9 Å apart, two up and two down.", "This is the lowest state found from 14 collinear starts. The list's distances and energies, per Co, are from rougher runs with fewer k-points, on the structure relaxed from parallel spins. With the two compared states relaxed and with the full k-points, this state lies 7.0 meV per Co below parallel spins. The list leaves out further states, from +5.1 up."]}}